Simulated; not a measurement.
{"formula": "Y2ScAl2", "space_group": "Immm", "property": "Bader charges", "method": {"name": "r²SCAN, with Bader's analysis of the density", "program": "our DFT code", "known_error": "In our tests on over 100 crystals, our DFT code's and VASP's mean charges of an element differed by 0.01 e in the median, and by about 0.3 e at most, in perchlorates, where our DFT code's match a calculation with all the electrons."}, "notes": ["A Bader charge is not an oxidation state: in a salt it's usually smaller, and in an alloy it also counts how the atoms share the space.", "Our own script averages the atoms' charges, and gives any maximum of the density on a bond between two like atoms of a non-metal or metalloid to those atoms.", "Electrons between the atoms, as in an electride, count as an atom's unless the density has a maximum there.", "The remaining notes are on the crystal's structure and ground state.", "r²SCAN can give a metal moments that are too large, or that the real one lacks, and can choose the wrong order."], "values": {"mean_charges_e": {"Y": 1.43, "Sc": 1.08, "Al": -1.97}, "mean_basin_volumes_Å3": {"Y": 19.3, "Sc": 17.1, "Al": 35.5}}, "structure": {"cell": {"a": 4.489, "b": 6.317, "c": 8.937}, "sites": [["Y", "4i", 0, 0, 0.3012], ["Sc", "2b", 0, 0.5, 0.5], ["Al", "4g", 0, 0.2873, 0]], "relaxed_in": "r²SCAN", "starting_structure": "a calculated one from the Alexandria database"}, "ground_state": {"method": "r²SCAN", "program": "our DFT code", "energy_above_hull_meV_per_atom": 31, "magnetic_order": "ferromagnetic"}, "notes_on_the_results": {"notes": ["The remaining notes are on the crystal's structure and ground state.", "Another structure of this formula, one from Alexandria in space group P4/mbm, lies 6 meV per atom below the crystal."]}, "run_times": {"this_property": ["Our DFT code, r²SCAN single point with Bader charges, 2 runs (5 atoms, 756 k-points, spin-polarised): 37 to 48 s each on 4 vCPUs (AMD EPYC)."]}}